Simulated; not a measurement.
{"formula": "Cs4NaCuO2Se", "space_group": "P4/mmm", "property": "refractive index and optical absorption", "method": {"name": "r²SCAN+rVV10 by independent particles, moved to HSE06's gap, without excitons, local fields, phonons or spin–orbit coupling", "program": "dft", "known_error": "In our tests on 54 crystals with direct gaps over 1.2 eV, it missed the refractive index measured below the gap by 3% on average, while Abbe numbers were about a quarter too high, and absorption near the edge was often only half the measured."}, "notes": ["The onsets share the error of HSE06's gap. In our tests on 80 compounds of Cu or Ag, HSE06 missed the measured gap by 0.35 eV on average, and was usually too narrow.", "The remaining notes are on the crystal's structure and ground state.", "r²SCAN binds monovalent Cu in oxides too weakly against divalent Cu and the metal, by about 0.1 eV for each Cu atom in our test against measurement. So it makes Cu₂O unstable against CuO and Cu, though the real one is stable.", "r²SCAN+rVV10 puts Cu's and Ag's filled d levels too high, so such a compound's gap is typically 0.6 to 1.1 eV too narrow, and can close."], "caution": "Some of these results are doubtful; see the notes after them.", "structure": {"cell": {"a": 6.021, "c": 7.966}, "sites": [["Cs", "4i", 0, 0.5, 0.2553], ["Na", "1a", 0, 0, 0], ["Cu", "1b", 0, 0, 0.5], ["O", "2g", 0, 0, 0.2752], ["Se", "1c", 0.5, 0.5, 0]], "relaxed_in": "r²SCAN+rVV10", "starting_structure": "a calculated one from the Open Quantum Materials Database"}, "values": {"refractive_index_at_long_wavelengths": 1.85, "electronic_permittivity": 3.44, "refractive_index_at_589_nm": 1.93, "refractive_index_at_589_nm_by_polarisation": {"across c": 1.93, "along c": 1.94}, "birefringence_at_long_wavelengths": 0.001, "birefringence_at_589_nm": 0.004, "abbe_number": null, "onset_of_direct_absorption_at_1_per_μm_eV": 3.18, "onset_above_band_gap_eV": 0.92, "onset_of_direct_absorption_at_10_per_μm_eV": 3.82, "direct_absorption_at_589_nm_per_μm": 0, "efficiency_of_an_ideal_solar_cell_0.5_μm_thick_by_direct_absorption_percent": 2.6}, "ground_state": {"method": "r²SCAN+rVV10", "program": "dft", "energy_above_hull_meV_per_atom": 66, "magnetic_order": "none"}, "notes_on_the_results": {"notes": ["Every transition is moved up by 1.15 eV, which makes the least direct gap 2.26 eV, as in HSE06. That is also its band gap.", "The transition across r²SCAN+rVV10's least direct gap, at Γ, is forbidden or nearly so: its Kane energy 2|p|²/m is under 0.01 eV. The first transition at that point whose mean Kane energy is 1 eV or more lies 1.53 eV higher.", "Direct absorption that is under 1 per μm, but can still matter in a thick piece, begins at the least direct gap of 2.26 eV.", "Some polarisation reaches 1 per μm at 3.01 eV, but from 3.29 to 3.53 eV none does, and only at 3.57 eV do they all. By axis, it is first reached at 3.57 eV across c and 3.01 eV along c. In between, the strongest absorption falls back to 0.18 per μm, at 3.35 eV.", "Up to 9 eV, the mean ε₂, smoothed by 0.1 eV, has peaks of 3.5 at 4.2 eV, 4.2 at 5.2 eV and 2.9 at 7.4 eV.", "The mean index rises by 0.0698 from 656 to 486 nm, for an Abbe number of 13.4, which doesn't count, since the crystal absorbs at or near those wavelengths.", "Sunlight (AM1.5G) offers 9.6 mA/cm² above the band gap of 2.26 eV, of which a film 500 nm thick on a mirror, with no reflection at its front, absorbs 1.5. With only the radiative loss of a perfect absorber with that gap, a film's efficiency would be 2.6%. That is as uncertain as the absorption near the edge.", "The shift exceeds the gap that it corrects, so the strength of the absorption near the edge is uncertain.", "A weaker band lies below the main absorption, and the onset at 1 per μm may be either's."]}, "run_times": {"this_property": ["HSE06 single point (9 atoms, 64 k-points): 19 s on 16 vCPUs (Intel Xeon).", "r²SCAN+rVV10 single point with independent-particle optics (9 atoms, 64 k-points, 97 bands, k·p interpolation between the k-points): 67 s on 4 vCPUs (Intel Xeon).", "r²SCAN+rVV10 single point with independent-particle optics (9 atoms, 64 k-points, 1 k-point for the optics, 16 empty bands): 38 s on 4 vCPUs (Intel Xeon).", "Together these used 12 vCPU-minutes."]}}